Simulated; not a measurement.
{"formula": "La2PtCu2", "space_group": "C2/m", "property": "Bader charges", "method": {"name": "r²SCAN, with Bader's analysis of the density", "program": "our DFT code", "known_error": "In our tests on over 100 crystals, our DFT code's and VASP's mean charges of an element differed by 0.01 e in the median, and by about 0.3 e at most, in perchlorates, where our DFT code's match a calculation with all the electrons."}, "notes": ["Sites are numbered by element in the order of the structure's list, and are given only where an element's atoms differ by 0.05 e or more.", "A Bader charge is not an oxidation state: in a salt it's usually smaller, and in an alloy it also counts how the atoms share the space.", "Our own script averages the atoms' charges, and gives any maximum of the density on a bond between two like atoms of a non-metal or metalloid to those atoms.", "Electrons between the atoms, as in an electride, count as an atom's unless the density has a maximum there.", "The values leave out spin–orbit coupling."], "values": {"mean_charges_e": {"La": 1.42, "Pt": -1.47, "Cu": -0.68}, "charges_of_unlike_sites_e": {"La1": 1.52, "La2": 1.32, "Cu1": -0.44, "Cu2": -0.93}, "mean_basin_volumes_Å3": {"La": 23.7, "Pt": 26.9, "Cu": 20.9}}, "structure": {"cell": {"a": 10.782, "b": 4.178, "c": 11.597, "beta": 117.2}, "sites": [["La", "4i", 0.0583, 0, 0.3617], ["La", "4i", 0.1998, 0, 0.1149], ["Pt", "4i", 0.2665, 0, 0.6862], ["Cu", "4i", 0.3791, 0, 0.4215], ["Cu", "4i", 0.488, 0, 0.1073]], "relaxed_in": "r²SCAN", "starting_structure": "a calculated one from the Alexandria database"}, "ground_state": {"method": "r²SCAN", "program": "our DFT code", "energy_above_hull_meV_per_atom": 53, "magnetic_order": "none"}, "run_times": {"this_property": ["Our DFT code, r²SCAN single point with Bader charges (10 atoms, 450 k-points): 24 s on 16 vCPUs (AMD EPYC)."]}}